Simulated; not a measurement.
{"material": "amorphous Ga₀.₆Ti₀.₄O₁.₀₃N₀.₄₄ on GaN", "family": "amorphous insulators on GaN and silicon carbide", "design": {"channel": "GaN", "host": "Ga", "guest": "Ti", "share": 0.4, "nitrogen": 0.3}, "what": "one periodic stack of amorphous Ga₀.₆Ti₀.₄O₁.₀₃N₀.₄₄ and GaN(0001), with two interfaces", "formula": "Ga150Ti20H18N144O58", "method": "Quenched from the melt with the learned potential PET-MAD, and partly relaxed in r²SCAN with the channel's inner planes held. The barriers use this stack's line-up, HSE06 edges for the channel, and dielectric-dependent PBE0 edges for the vibrating glass. The channel is two mirrored halves, whose backs are capped with hydrogen and face each other across a gap.", "check_against_measurements": {"summary": "Barriers for holes were compared with 18 photoemission values from three groups, mostly of simple oxides on GaN. A change of insulator within one group's values was 0.63 eV off, against 1.03 eV for predicting no change, but among the metal oxides alone it was hardly better than predicting no change. Barriers for electrons failed the same check (1.6 eV off, no better than no change), and oxynitrides, the interface's own dipole and the other properties are unchecked.", "properties": {"barrier for holes": {"bar": "missed, with an error in a change of 0.63 eV, where 0.5 was allowed and predicting no change gives 1.03", "least_change_taken_as_resolved": "0.65 eV"}}, "failed": {"barrier for electrons": "an error in a change of 1.63 eV, against a bar of 0.50 and 1.60 for predicting no change"}}, "known_limit": "Against 12 measured cases on GaN and SiC, ten of this method's conduction edges were within about 0.8 eV, as often high as low. MgO's was about 3 eV too low, and that of an oxide of Al and Ti 1.5 eV too high. So a change in the barrier for electrons between insulators was no better than predicting none.", "caveats": ["By our own rule, a cell is partly crystallised if its cations' strongest Bragg peak is over half a perfect crystal's. Glassy ones have 0.15 to 0.4 of it, and some lie between.", "The hybrid's gaps of these glasses can miss those of real films by about 2 eV either way. Silica's is 9.9 eV against a measured 8.9 (Afanas'ev and Stesmans, 2000), and MgO's barriers on GaN are 2.3 eV for holes and 0.1 for electrons, against a measured 1.2 and 2.8 (Supardan and colleagues, 2019)."], "against_photoemission": "This very pair wasn't compared. In the check's Ga₂O₃ on GaN, the insulator's conduction edge over the channel's valence edge is 0.38 eV below one group's measured value, and the barrier for holes is within 0.1 eV of one group's measured value. Nitrogen moves the valence edge, and this design may miss by another amount.", "quench_ps": 13.8, "partly_crystallised": false, "strongest_bragg_peak_of_the_cations": 0.319, "barriers_ev": {"electrons": 0.48, "holes": 0.287}, "r2scan_gap_at_one_k_point_ev": 2.015, "largest_force_left_ev_angstrom": 0.084, "structure_from_learned_potential": {"lattice_angstrom": [[9.567, 5.524, 0.0], [-9.567, 5.524, 0.0], [0.0, 0.0, 46.596]], "sites_fractional": [["Ga", 0.0009, 0.5029, 0.5994], ["Ga", 0.1715, 0.8382, 0.6039], ["Ga", 0.0025, 0.9995, 0.6021], ["Ga", 0.1711, 0.3367, 0.6037], ["Ga", 0.336, 0.6692, 0.6003], ["Ga", 0.3317, 0.167, 0.6036], ["Ga", 0.5054, 0.5048, 0.6032], ["Ga", 0.6679, 0.8382, 0.6028], ["Ga", 0.5007, 0.005, 0.6009], ["Ga", 0.6698, 0.3351, 0.6019], ["Ga", 0.837, 0.6675, 0.6011], ["Ga", 0.836, 0.1683, 0.6008], ["N", 0.1695, 0.6718, 0.5885], ["N", 0.3329, 0.0041, 0.588], ["N", 0.1669, 0.1689, 0.5891], ["N", 0.3368, 0.5006, 0.5885], ["N", 0.5033, 0.8374, 0.5877], ["N", 0.4999, 0.3344, 0.59], ["N", 0.6693, 0.6711, 0.5887], ["N", 0.8359, 0.0002, 0.5884], ["N", 0.67, 0.1695, 0.588], ["N", 0.8336, 0.501, 0.5866], ["N", 0.0043, 0.8352, 0.5884], ["N", 0.0047, 0.3356, 0.588], ["Ga", 0.1673, 0.6683, 0.5464], ["Ga", 0.3325, 0.0004, 0.5466], ["Ga", 0.1668, 0.1671, 0.547], ["Ga", 0.3336, 0.4994, 0.5466], ["Ga", 0.501, 0.8341, 0.5462], ["Ga", 0.4996, 0.3332, 0.5472], ["Ga", 0.6667, 0.6672, 0.5467], ["Ga", 0.8335, 0.9994, 0.5465], ["Ga", 0.6671, 0.1672, 0.5462], ["Ga", 0.833, 0.5, 0.5456], ["Ga", 0.001, 0.8337, 0.5466], ["Ga", 0.0012, 0.3334, 0.5463], ["N", 0.0, 0.5, 0.5327], ["N", 0.1667, 0.8333, 0.5327], ["N", 0.0, 0.0, 0.5327], ["N", 0.1667, 0.3333, 0.5327], ["N", 0.3333, 0.6667, 0.5327], ["N", 0.3333, 0.1667, 0.5327], ["N", 0.5, 0.5, 0.5327], ["N", 0.6667, 0.8333, 0.5327], ["N", 0.5, 0.0, 0.5327], ["N", 0.6667, 0.3333, 0.5327], ["N", 0.8333, 0.6667, 0.5327], ["N", 0.8333, 0.1667, 0.5327], ["Ga", 0.0, 0.5, 0.4907], ["Ga", 0.1667, 0.8333, 0.4907], ["Ga", 0.0, 0.0, 0.4907], ["Ga", 0.1667, 0.3333, 0.4907], ["Ga", 0.3333, 0.6667, 0.4907], ["Ga", 0.3333, 0.1667, 0.4907], ["Ga", 0.5, 0.5, 0.4907], ["Ga", 0.6667, 0.8333, 0.4907], ["Ga", 0.5, 0.0, 0.4907], ["Ga", 0.6667, 0.3333, 0.4907], ["Ga", 0.8333, 0.6667, 0.4907], ["Ga", 0.8333, 0.1667, 0.4907], ["N", 0.1667, 0.6667, 0.4769], ["N", 0.3333, 1.0, 0.4769], ["N", 0.1667, 0.1667, 0.4769], ["N", 0.3333, 0.5, 0.4769], ["N", 0.5, 0.8333, 0.4769], ["N", 0.5, 0.3333, 0.4769], ["N", 0.6667, 0.6667, 0.4769], ["N", 0.8333, 1.0, 0.4769], ["N", 0.6667, 0.1667, 0.4769], ["N", 0.8333, 0.5, 0.4769], ["N", 0.0, 0.8333, 0.4769], ["N", 1.0, 0.3333, 0.4769], ["Ga", 0.1667, 0.6667, 0.4349], ["Ga", 0.3333, 1.0, 0.4349], ["Ga", 0.1667, 0.1667, 0.4349], ["Ga", 0.3333, 0.5, 0.4349], ["Ga", 0.5, 0.8333, 0.4349], ["Ga", 0.5, 0.3333, 0.4349], ["Ga", 0.6667, 0.6667, 0.4349], ["Ga", 0.8333, 1.0, 0.4349], ["Ga", 0.6667, 0.1667, 0.4349], ["Ga", 0.8333, 0.5, 0.4349], ["Ga", 0.0, 0.8333, 0.4349], ["Ga", 1.0, 0.3333, 0.4349], ["N", 0.0, 0.5, 0.4212], ["N", 0.1667, 0.8333, 0.4212], ["N", 0.0, 0.0, 0.4212], ["N", 0.1667, 0.3333, 0.4212], ["N", 0.3333, 0.6667, 0.4212], ["N", 0.3333, 0.1667, 0.4212], ["N", 0.5, 0.5, 0.4212], ["N", 0.6667, 0.8333, 0.4212], ["N", 0.5, 0.0, 0.4212], ["N", 0.6667, 0.3333, 0.4212], ["N", 0.8333, 0.6667, 0.4212], ["N", 0.8333, 0.1667, 0.4212], ["Ga", 0.0, 0.5, 0.3792], ["Ga", 0.1667, 0.8333, 0.3792], ["Ga", 0.0, 0.0, 0.3792], ["Ga", 0.1667, 0.3333, 0.3792], ["Ga", 0.3333, 0.6667, 0.3792], ["Ga", 0.3333, 0.1667, 0.3792], ["Ga", 0.5, 0.5, 0.3792], ["Ga", 0.6667, 0.8333, 0.3792], ["Ga", 0.5, 0.0, 0.3792], ["Ga", 0.6667, 0.3333, 0.3792], ["Ga", 0.8333, 0.6667, 0.3792], ["Ga", 0.8333, 0.1667, 0.3792], ["N", 0.1667, 0.6667, 0.3655], ["N", 0.3333, 1.0, 0.3655], ["N", 0.1667, 0.1667, 0.3655], ["N", 0.3333, 0.5, 0.3655], ["N", 0.5, 0.8333, 0.3655], ["N", 0.5, 0.3333, 0.3655], ["N", 0.6667, 0.6667, 0.3655], ["N", 0.8333, 1.0, 0.3655], ["N", 0.6667, 0.1667, 0.3655], ["N", 0.8333, 0.5, 0.3655], ["N", 0.0, 0.8333, 0.3655], ["N", 1.0, 0.3333, 0.3655], ["H", 0.3333, 1.0, 0.3436], ["H", 0.1667, 0.1667, 0.3436], ["H", 0.3333, 0.5, 0.3436], ["H", 0.5, 0.8333, 0.3436], ["H", 0.6667, 0.6667, 0.3436], ["H", 0.6667, 0.1667, 0.3436], ["H", 0.8333, 0.5, 0.3436], ["H", 0.0, 0.8333, 0.3436], ["H", 1.0, 0.3333, 0.3436], ["Ga", 0.0004, 0.4943, 0.9989], ["Ga", 0.1673, 0.8315, 0.0012], ["Ga", 0.9997, 0.0007, 0.9987], ["Ga", 0.1673, 0.328, 0.9999], ["Ga", 0.3354, 0.6628, 0.0], ["Ga", 0.3309, 0.1641, 0.0027], ["Ga", 0.5027, 0.4996, 0.9999], ["Ga", 0.668, 0.8337, 0.0015], ["Ga", 0.4992, 0.9953, 0.9998], ["Ga", 0.6639, 0.3286, 0.999], ["Ga", 0.8379, 0.6667, 0.9985], ["Ga", 0.8326, 0.1651, 0.0002], ["N", 0.166, 0.6614, 0.0132], ["N", 0.3317, 0.997, 0.0148], ["N", 0.1644, 0.163, 0.0151], ["N", 0.3358, 0.4971, 0.0137], ["N", 0.4995, 0.8293, 0.0144], ["N", 0.5016, 0.3336, 0.0137], ["N", 0.6714, 0.6662, 0.0132], ["N", 0.8334, 0.9998, 0.0139], ["N", 0.6659, 0.1652, 0.0137], ["N", 0.8339, 0.4974, 0.0121], ["N", 0.9996, 0.8327, 0.0128], ["N", 0.0003, 0.3303, 0.0138], ["Ga", 0.1666, 0.6655, 0.0555], ["Ga", 0.3333, 0.9995, 0.0562], ["Ga", 0.1659, 0.1662, 0.0562], ["Ga", 0.3337, 0.4996, 0.0556], ["Ga", 0.4998, 0.833, 0.0559], ["Ga", 0.5008, 0.3338, 0.0558], ["Ga", 0.6676, 0.6666, 0.0555], ["Ga", 0.8339, 0.0005, 0.0557], ["Ga", 0.6665, 0.1665, 0.0555], ["Ga", 0.8336, 0.4997, 0.055], ["Ga", 0.9998, 0.8336, 0.0553], ["Ga", 0.0001, 0.3329, 0.0556], ["N", 0.0, 0.5, 0.0695], ["N", 0.1667, 0.8333, 0.0695], ["N", 0.0, 0.0, 0.0695], ["N", 0.1667, 0.3333, 0.0695], ["N", 0.3333, 0.6667, 0.0695], ["N", 0.3333, 0.1667, 0.0695], ["N", 0.5, 0.5, 0.0695], ["N", 0.6667, 0.8333, 0.0695], ["N", 0.5, 0.0, 0.0695], ["N", 0.6667, 0.3333, 0.0695], ["N", 0.8333, 0.6667, 0.0695], ["N", 0.8333, 0.1667, 0.0695], ["Ga", 0.0, 0.5, 0.1115], ["Ga", 0.1667, 0.8333, 0.1115], ["Ga", 0.0, 0.0, 0.1115], ["Ga", 0.1667, 0.3333, 0.1115], ["Ga", 0.3333, 0.6667, 0.1115], ["Ga", 0.3333, 0.1667, 0.1115], ["Ga", 0.5, 0.5, 0.1115], ["Ga", 0.6667, 0.8333, 0.1115], ["Ga", 0.5, 0.0, 0.1115], ["Ga", 0.6667, 0.3333, 0.1115], ["Ga", 0.8333, 0.6667, 0.1115], ["Ga", 0.8333, 0.1667, 0.1115], ["N", 0.1667, 0.6667, 0.1252], ["N", 0.3333, 1.0, 0.1252], ["N", 0.1667, 0.1667, 0.1252], ["N", 0.3333, 0.5, 0.1252], ["N", 0.5, 0.8333, 0.1252], ["N", 0.5, 0.3333, 0.1252], ["N", 0.6667, 0.6667, 0.1252], ["N", 0.8333, 1.0, 0.1252], ["N", 0.6667, 0.1667, 0.1252], ["N", 0.8333, 0.5, 0.1252], ["N", 0.0, 0.8333, 0.1252], ["N", 1.0, 0.3333, 0.1252], ["Ga", 0.1667, 0.6667, 0.1672], ["Ga", 0.3333, 1.0, 0.1672], ["Ga", 0.1667, 0.1667, 0.1672], ["Ga", 0.3333, 0.5, 0.1672], ["Ga", 0.5, 0.8333, 0.1672], ["Ga", 0.5, 0.3333, 0.1672], ["Ga", 0.6667, 0.6667, 0.1672], ["Ga", 0.8333, 1.0, 0.1672], ["Ga", 0.6667, 0.1667, 0.1672], ["Ga", 0.8333, 0.5, 0.1672], ["Ga", 0.0, 0.8333, 0.1672], ["Ga", 1.0, 0.3333, 0.1672], ["N", 0.0, 0.5, 0.1809], ["N", 0.1667, 0.8333, 0.1809], ["N", 0.0, 0.0, 0.1809], ["N", 0.1667, 0.3333, 0.1809], ["N", 0.3333, 0.6667, 0.1809], ["N", 0.3333, 0.1667, 0.1809], ["N", 0.5, 0.5, 0.1809], ["N", 0.6667, 0.8333, 0.1809], ["N", 0.5, 0.0, 0.1809], ["N", 0.6667, 0.3333, 0.1809], ["N", 0.8333, 0.6667, 0.1809], ["N", 0.8333, 0.1667, 0.1809], ["Ga", 0.0, 0.5, 0.223], ["Ga", 0.1667, 0.8333, 0.223], ["Ga", 0.0, 0.0, 0.223], ["Ga", 0.1667, 0.3333, 0.223], ["Ga", 0.3333, 0.6667, 0.223], ["Ga", 0.3333, 0.1667, 0.223], ["Ga", 0.5, 0.5, 0.223], ["Ga", 0.6667, 0.8333, 0.223], ["Ga", 0.5, 0.0, 0.223], ["Ga", 0.6667, 0.3333, 0.223], ["Ga", 0.8333, 0.6667, 0.223], ["Ga", 0.8333, 0.1667, 0.223], ["N", 0.1667, 0.6667, 0.2367], ["N", 0.3333, 1.0, 0.2367], ["N", 0.1667, 0.1667, 0.2367], ["N", 0.3333, 0.5, 0.2367], ["N", 0.5, 0.8333, 0.2367], ["N", 0.5, 0.3333, 0.2367], ["N", 0.6667, 0.6667, 0.2367], ["N", 0.8333, 1.0, 0.2367], ["N", 0.6667, 0.1667, 0.2367], ["N", 0.8333, 0.5, 0.2367], ["N", 0.0, 0.8333, 0.2367], ["N", 1.0, 0.3333, 0.2367], ["H", 0.3333, 1.0, 0.2586], ["H", 0.1667, 0.1667, 0.2586], ["H", 0.3333, 0.5, 0.2586], ["H", 0.5, 0.8333, 0.2586], ["H", 0.6667, 0.6667, 0.2586], ["H", 0.6667, 0.1667, 0.2586], ["H", 0.8333, 0.5, 0.2586], ["H", 0.0, 0.8333, 0.2586], ["H", 1.0, 0.3333, 0.2586], ["O", 0.1572, 0.6272, 0.8517], ["N", 0.3393, 0.6574, 0.958], ["N", 0.2923, 0.2777, 0.8409], ["N", 0.6053, 0.518, 0.8428], ["N", 0.9318, 0.3699, 0.6896], ["N", 0.7083, 0.4221, 0.7848], ["O", 0.328, 0.1726, 0.9628], ["Ga", 0.69, 0.6877, 0.6578], ["Ga", 0.4176, 0.9196, 0.7658], ["N", 0.3713, 0.536, 0.8629], ["Ga", 0.175, 0.4814, 0.9445], ["O", 0.0349, 0.8627, 0.9077], ["Ga", 0.819, 0.3123, 0.9426], ["O", 0.0066, 0.9961, 0.8544], ["O", 0.706, 0.0303, 0.7112], ["N", 0.6703, 0.8493, 0.6459], ["Ga", 0.4714, 0.1441, 0.9464], ["O", 0.4247, 0.8065, 0.8622], ["O", 0.512, 0.1914, 0.8163], ["Ti", 0.7652, 0.7085, 0.8387], ["Ga", 0.6778, 0.1937, 0.8753], ["Ga", 0.1095, 0.7332, 0.7555], ["Ga", 0.4929, 0.8406, 0.6562], ["Ga", 0.8478, 0.8004, 0.7657], ["O", 0.5165, 0.5341, 0.6437], ["Ti", 0.8826, 0.2593, 0.8324], ["O", 0.8199, 0.1586, 0.9594], ["Ti", 0.5809, 0.3057, 0.7094], ["O", 0.1507, 0.7018, 0.7916], ["O", 0.2938, 0.4647, 0.7475], ["O", 0.302, 0.1501, 0.6438], ["O", 0.8203, 0.7543, 0.8032], ["N", 0.9928, 0.8075, 0.7433], ["O", 0.1747, 0.8591, 0.644], ["Ga", 0.3728, 0.724, 0.7139], ["Ti", 0.1677, 0.1684, 0.9438], ["Ga", 0.6761, 0.4979, 0.9427], ["Ti", 0.3982, 0.6012, 0.7713], ["Ga", 0.0066, 0.3404, 0.6552], ["O", 0.4191, 0.6186, 0.6917], ["O", 0.3603, 0.0652, 0.9148], ["O", 0.1927, 0.4772, 0.9046], ["Ti", 0.3555, 0.9936, 0.6664], ["N", 0.1564, 0.1407, 0.751], ["N", 0.258, 0.9673, 0.8562], ["Ga", 0.2909, 0.3066, 0.7344], ["Ga", 0.8271, 0.9993, 0.9437], ["N", 0.9983, 0.0219, 0.9584], ["Ga", 0.1435, 0.9865, 0.7318], ["N", 0.265, 0.7786, 0.9075], ["N", 0.4783, 0.9897, 0.9604], ["O", 0.9979, 0.9893, 0.6432], ["O", 0.8625, 0.1663, 0.6403], ["Ga", 0.334, 0.8257, 0.9456], ["Ti", 0.0175, 0.5397, 0.7106], ["Ga", 0.5822, 0.0632, 0.8124], ["O", 0.6906, 0.8071, 0.8539], ["N", 0.3192, 0.5825, 0.8075], ["N", 0.1762, 0.326, 0.9596], ["O", 0.7047, 0.4779, 0.6928], ["Ti", 0.254, 0.3642, 0.8848], ["N", 0.6545, 0.3233, 0.9564], ["N", 0.7141, 0.1004, 0.8416], ["O", 0.552, 0.7031, 0.9052], ["Ti", 0.2782, 0.6533, 0.8801], ["O", 0.4656, 0.1524, 0.6903], ["Ga", 0.1007, 0.1659, 0.833], ["N", 0.4764, 0.9934, 0.6405], ["O", 0.8503, 0.6521, 0.9566], ["O", 0.6998, 0.2746, 0.7309], ["Ti", 0.808, 0.3582, 0.7644], ["O", 0.9851, 0.4869, 0.6388], ["Ga", 0.3463, 0.5144, 0.6593], ["O", 0.6123, 0.0601, 0.7722], ["Ti", 0.4049, 0.48, 0.8283], ["Ti", 0.1775, 0.1622, 0.6687], ["Ga", 0.8461, 0.0033, 0.6595], ["O", 0.8264, 0.9562, 0.7611], ["O", 0.1912, 0.6531, 0.7279], ["O", 0.7124, 0.647, 0.7436], ["O", 0.997, 0.4633, 0.9578], ["O", 0.907, 0.697, 0.8598], ["O", 0.9951, 0.1716, 0.8046], ["Ga", 0.6656, 0.9514, 0.7472], ["Ti", 0.3738, 0.9559, 0.8884], ["O", 0.354, 0.6713, 0.6396], ["Ti", 0.833, 0.4973, 0.6598], ["O", 0.4832, 0.3507, 0.7372], ["O", 0.9704, 0.1266, 0.6878], ["O", 0.1572, 0.8025, 0.9611], ["O", 0.6942, 0.3569, 0.6408], ["Ga", 0.0703, 0.8763, 0.8683], ["N", 0.4758, 0.791, 0.7498], ["N", 0.1788, 0.3461, 0.6458], ["O", 0.4005, 0.3866, 0.9042], ["O", 0.8193, 0.7929, 0.6875], ["O", 0.5123, 0.2022, 0.8715], ["O", 0.2792, 0.2878, 0.6947], ["O", 0.9737, 0.5885, 0.9073], ["O", 0.0174, 0.2449, 0.8593], ["O", 0.8699, 0.3134, 0.797], ["Ga", 0.8453, 0.6794, 0.7139], ["O", 0.1501, 0.9907, 0.6904], ["O", 0.1289, 0.1805, 0.9039], ["O", 0.5429, 0.5359, 0.9591], ["N", 0.7956, 0.985, 0.9036], ["O", 0.572, 0.0155, 0.894], ["O", 0.6721, 0.8399, 0.9609], ["O", 0.6917, 0.5249, 0.9026], ["Ga", 0.5173, 0.6826, 0.9449], ["Ti", 0.021, 0.7353, 0.932], ["Ti", 0.3789, 0.155, 0.8456], ["Ga", 0.6075, 0.4824, 0.7639], ["Ga", 0.9977, 0.1373, 0.766], ["Ti", 0.871, 0.1941, 0.7095], ["O", 0.2719, 0.9233, 0.7487], ["Ga", 0.0078, 0.8189, 0.6644], ["Ti", 0.8358, 0.5089, 0.8816], ["O", 0.7945, 0.3208, 0.9035], ["O", 0.5025, 0.529, 0.7875], ["Ti", 0.6274, 0.8788, 0.8825], ["O", 0.9384, 0.5268, 0.7467], ["O", 0.4116, 0.8986, 0.8063], ["N", 0.8413, 0.6629, 0.6418], ["O", 0.393, 0.8602, 0.6878], ["Ga", 0.9597, 0.0835, 0.8841], ["Ga", 0.6677, 0.3885, 0.8241], ["N", 0.9796, 0.6576, 0.6902], ["Ga", 0.5417, 0.5407, 0.8835], ["O", 0.9319, 0.2401, 0.7458], ["N", 0.8014, 0.3822, 0.8499], ["Ti", 0.2674, 0.7143, 0.8193]]}, "structure_after_r2scan": {"lattice_angstrom": [[9.567, 5.524, 0.0], [-9.567, 5.524, 0.0], [0.0, 0.0, 46.596]], "sites_fractional": [["Ga", 0.9994, 0.5025, 0.5997], ["Ga", 0.1694, 0.8377, 0.604], ["Ga", 0.0013, 0.9998, 0.6021], ["Ga", 0.1694, 0.3364, 0.604], ["Ga", 0.3349, 0.669, 0.6006], ["Ga", 0.3301, 0.1663, 0.6038], ["Ga", 0.504, 0.5048, 0.6033], ["Ga", 0.6664, 0.838, 0.6029], ["Ga", 0.499, 0.0047, 0.6011], ["Ga", 0.6685, 0.3351, 0.602], ["Ga", 0.836, 0.6673, 0.6015], ["Ga", 0.8349, 0.1683, 0.6007], ["N", 0.1683, 0.6714, 0.5887], ["N", 0.3312, 0.0036, 0.5881], ["N", 0.1661, 0.1689, 0.5892], ["N", 0.3357, 0.5005, 0.5886], ["N", 0.5019, 0.8373, 0.5878], ["N", 0.4985, 0.3342, 0.5902], ["N", 0.6682, 0.671, 0.5889], ["N", 0.8346, 0.0001, 0.5883], ["N", 0.6687, 0.1693, 0.5881], ["N", 0.8325, 0.5009, 0.5867], ["N", 0.0031, 0.8354, 0.5885], ["N", 0.0035, 0.3356, 0.588], ["Ga", 0.1671, 0.6683, 0.5465], ["Ga", 0.3324, 0.0004, 0.5466], ["Ga", 0.1668, 0.1673, 0.547], ["Ga", 0.3335, 0.4994, 0.5468], ["Ga", 0.5009, 0.8341, 0.5463], ["Ga", 0.4993, 0.3332, 0.5473], ["Ga", 0.6667, 0.6673, 0.5468], ["Ga", 0.8334, 0.9994, 0.5465], ["Ga", 0.6669, 0.1671, 0.5463], ["Ga", 0.8329, 0.5001, 0.5458], ["Ga", 0.0009, 0.8337, 0.5467], ["Ga", 0.0012, 0.3335, 0.5464], ["N", 0.0, 0.5, 0.5327], ["N", 0.1667, 0.8333, 0.5327], ["N", 0.0, 0.0, 0.5327], ["N", 0.1667, 0.3333, 0.5327], ["N", 0.3333, 0.6667, 0.5327], ["N", 0.3333, 0.1667, 0.5327], ["N", 0.5, 0.5, 0.5327], ["N", 0.6667, 0.8333, 0.5327], ["N", 0.5, 0.0, 0.5327], ["N", 0.6667, 0.3333, 0.5327], ["N", 0.8333, 0.6667, 0.5327], ["N", 0.8333, 0.1667, 0.5327], ["Ga", 0.0, 0.5, 0.4907], ["Ga", 0.1667, 0.8333, 0.4907], ["Ga", 0.0, 0.0, 0.4907], ["Ga", 0.1667, 0.3333, 0.4907], ["Ga", 0.3333, 0.6667, 0.4907], ["Ga", 0.3333, 0.1667, 0.4907], ["Ga", 0.5, 0.5, 0.4907], ["Ga", 0.6667, 0.8333, 0.4907], ["Ga", 0.5, 0.0, 0.4907], ["Ga", 0.6667, 0.3333, 0.4907], ["Ga", 0.8333, 0.6667, 0.4907], ["Ga", 0.8333, 0.1667, 0.4907], ["N", 0.1667, 0.6667, 0.4769], ["N", 0.3333, 1.0, 0.4769], ["N", 0.1667, 0.1667, 0.4769], ["N", 0.3333, 0.5, 0.4769], ["N", 0.5, 0.8333, 0.4769], ["N", 0.5, 0.3333, 0.4769], ["N", 0.6667, 0.6667, 0.4769], ["N", 0.8333, 1.0, 0.4769], ["N", 0.6667, 0.1667, 0.4769], ["N", 0.8333, 0.5, 0.4769], ["N", 0.0, 0.8333, 0.4769], ["N", 1.0, 0.3333, 0.4769], ["Ga", 0.1667, 0.6667, 0.4349], ["Ga", 0.3333, 1.0, 0.4349], ["Ga", 0.1667, 0.1667, 0.4349], ["Ga", 0.3333, 0.5, 0.4349], ["Ga", 0.5, 0.8333, 0.4349], ["Ga", 0.5, 0.3333, 0.4349], ["Ga", 0.6667, 0.6667, 0.4349], ["Ga", 0.8333, 1.0, 0.4349], ["Ga", 0.6667, 0.1667, 0.4349], ["Ga", 0.8333, 0.5, 0.4349], ["Ga", 0.0, 0.8333, 0.4349], ["Ga", 1.0, 0.3333, 0.4349], ["N", 0.0, 0.5, 0.4212], ["N", 0.1667, 0.8333, 0.4212], ["N", 0.0, 0.0, 0.4212], ["N", 0.1667, 0.3333, 0.4212], ["N", 0.3333, 0.6667, 0.4212], ["N", 0.3333, 0.1667, 0.4212], ["N", 0.5, 0.5, 0.4212], ["N", 0.6667, 0.8333, 0.4212], ["N", 0.5, 0.0, 0.4212], ["N", 0.6667, 0.3333, 0.4212], ["N", 0.8333, 0.6667, 0.4212], ["N", 0.8333, 0.1667, 0.4212], ["Ga", 0.0, 0.5, 0.3792], ["Ga", 0.1667, 0.8333, 0.3792], ["Ga", 0.0, 0.0, 0.3792], ["Ga", 0.1667, 0.3333, 0.3792], ["Ga", 0.3333, 0.6667, 0.3792], ["Ga", 0.3333, 0.1667, 0.3792], ["Ga", 0.5, 0.5, 0.3792], ["Ga", 0.6667, 0.8333, 0.3792], ["Ga", 0.5, 0.0, 0.3792], ["Ga", 0.6667, 0.3333, 0.3792], ["Ga", 0.8333, 0.6667, 0.3792], ["Ga", 0.8333, 0.1667, 0.3792], ["N", 0.1667, 0.6667, 0.3655], ["N", 0.3333, 1.0, 0.3655], ["N", 0.1667, 0.1667, 0.3655], ["N", 0.3333, 0.5, 0.3655], ["N", 0.5, 0.8333, 0.3655], ["N", 0.5, 0.3333, 0.3655], ["N", 0.6667, 0.6667, 0.3655], ["N", 0.8333, 1.0, 0.3655], ["N", 0.6667, 0.1667, 0.3655], ["N", 0.8333, 0.5, 0.3655], ["N", 0.0, 0.8333, 0.3655], ["N", 1.0, 0.3333, 0.3655], ["H", 0.3333, 1.0, 0.3436], ["H", 0.1667, 0.1667, 0.3436], ["H", 0.3333, 0.5, 0.3436], ["H", 0.5, 0.8333, 0.3436], ["H", 0.6667, 0.6667, 0.3436], ["H", 0.6667, 0.1667, 0.3436], ["H", 0.8333, 0.5, 0.3436], ["H", 0.0, 0.8333, 0.3436], ["H", 1.0, 0.3333, 0.3436], ["Ga", 0.9997, 0.4948, 0.999], ["Ga", 0.1663, 0.8317, 0.0012], ["Ga", 0.9987, 0.0013, 0.9986], ["Ga", 0.1669, 0.3289, 0.9998], ["Ga", 0.3349, 0.6632, 0.0001], ["Ga", 0.3297, 0.1642, 0.0025], ["Ga", 0.5022, 0.4998, 0.9999], ["Ga", 0.6677, 0.8339, 0.0014], ["Ga", 0.4992, 0.9961, 0.9996], ["Ga", 0.6634, 0.3291, 0.999], ["Ga", 0.8377, 0.667, 0.9983], ["Ga", 0.8322, 0.1657, 0.0001], ["N", 0.1656, 0.6618, 0.0133], ["N", 0.3311, 0.9975, 0.0148], ["N", 0.1637, 0.1635, 0.0149], ["N", 0.3358, 0.4976, 0.0138], ["N", 0.4994, 0.8298, 0.0143], ["N", 0.5006, 0.3337, 0.0136], ["N", 0.6713, 0.6665, 0.0132], ["N", 0.8327, 0.0004, 0.014], ["N", 0.6657, 0.1658, 0.0137], ["N", 0.8335, 0.4979, 0.0122], ["N", 0.999, 0.8332, 0.0128], ["N", 0.9998, 0.3308, 0.0138], ["Ga", 0.1665, 0.6655, 0.0555], ["Ga", 0.3332, 0.9995, 0.0561], ["Ga", 0.1658, 0.1662, 0.0561], ["Ga", 0.3337, 0.4996, 0.0556], ["Ga", 0.4997, 0.8331, 0.0558], ["Ga", 0.5006, 0.3339, 0.0557], ["Ga", 0.6677, 0.6667, 0.0554], ["Ga", 0.8337, 0.0006, 0.0557], ["Ga", 0.6665, 0.1666, 0.0554], ["Ga", 0.8335, 0.4997, 0.0549], ["Ga", 0.9995, 0.8336, 0.0552], ["Ga", 0.0, 0.333, 0.0555], ["N", 0.0, 0.5, 0.0695], ["N", 0.1667, 0.8333, 0.0695], ["N", 0.0, 0.0, 0.0695], ["N", 0.1667, 0.3333, 0.0695], ["N", 0.3333, 0.6667, 0.0695], ["N", 0.3333, 0.1667, 0.0695], ["N", 0.5, 0.5, 0.0695], ["N", 0.6667, 0.8333, 0.0695], ["N", 0.5, 0.0, 0.0695], ["N", 0.6667, 0.3333, 0.0695], ["N", 0.8333, 0.6667, 0.0695], ["N", 0.8333, 0.1667, 0.0695], ["Ga", 0.0, 0.5, 0.1115], ["Ga", 0.1667, 0.8333, 0.1115], ["Ga", 0.0, 0.0, 0.1115], ["Ga", 0.1667, 0.3333, 0.1115], ["Ga", 0.3333, 0.6667, 0.1115], ["Ga", 0.3333, 0.1667, 0.1115], ["Ga", 0.5, 0.5, 0.1115], ["Ga", 0.6667, 0.8333, 0.1115], ["Ga", 0.5, 0.0, 0.1115], ["Ga", 0.6667, 0.3333, 0.1115], ["Ga", 0.8333, 0.6667, 0.1115], ["Ga", 0.8333, 0.1667, 0.1115], ["N", 0.1667, 0.6667, 0.1252], ["N", 0.3333, 1.0, 0.1252], ["N", 0.1667, 0.1667, 0.1252], ["N", 0.3333, 0.5, 0.1252], ["N", 0.5, 0.8333, 0.1252], ["N", 0.5, 0.3333, 0.1252], ["N", 0.6667, 0.6667, 0.1252], ["N", 0.8333, 1.0, 0.1252], ["N", 0.6667, 0.1667, 0.1252], ["N", 0.8333, 0.5, 0.1252], ["N", 0.0, 0.8333, 0.1252], ["N", 1.0, 0.3333, 0.1252], ["Ga", 0.1667, 0.6667, 0.1672], ["Ga", 0.3333, 1.0, 0.1672], ["Ga", 0.1667, 0.1667, 0.1672], ["Ga", 0.3333, 0.5, 0.1672], ["Ga", 0.5, 0.8333, 0.1672], ["Ga", 0.5, 0.3333, 0.1672], ["Ga", 0.6667, 0.6667, 0.1672], ["Ga", 0.8333, 1.0, 0.1672], ["Ga", 0.6667, 0.1667, 0.1672], ["Ga", 0.8333, 0.5, 0.1672], ["Ga", 0.0, 0.8333, 0.1672], ["Ga", 1.0, 0.3333, 0.1672], ["N", 0.0, 0.5, 0.1809], ["N", 0.1667, 0.8333, 0.1809], ["N", 0.0, 0.0, 0.1809], ["N", 0.1667, 0.3333, 0.1809], ["N", 0.3333, 0.6667, 0.1809], ["N", 0.3333, 0.1667, 0.1809], ["N", 0.5, 0.5, 0.1809], ["N", 0.6667, 0.8333, 0.1809], ["N", 0.5, 0.0, 0.1809], ["N", 0.6667, 0.3333, 0.1809], ["N", 0.8333, 0.6667, 0.1809], ["N", 0.8333, 0.1667, 0.1809], ["Ga", 0.0, 0.5, 0.223], ["Ga", 0.1667, 0.8333, 0.223], ["Ga", 0.0, 0.0, 0.223], ["Ga", 0.1667, 0.3333, 0.223], ["Ga", 0.3333, 0.6667, 0.223], ["Ga", 0.3333, 0.1667, 0.223], ["Ga", 0.5, 0.5, 0.223], ["Ga", 0.6667, 0.8333, 0.223], ["Ga", 0.5, 0.0, 0.223], ["Ga", 0.6667, 0.3333, 0.223], ["Ga", 0.8333, 0.6667, 0.223], ["Ga", 0.8333, 0.1667, 0.223], ["N", 0.1667, 0.6667, 0.2367], ["N", 0.3333, 1.0, 0.2367], ["N", 0.1667, 0.1667, 0.2367], ["N", 0.3333, 0.5, 0.2367], ["N", 0.5, 0.8333, 0.2367], ["N", 0.5, 0.3333, 0.2367], ["N", 0.6667, 0.6667, 0.2367], ["N", 0.8333, 1.0, 0.2367], ["N", 0.6667, 0.1667, 0.2367], ["N", 0.8333, 0.5, 0.2367], ["N", 0.0, 0.8333, 0.2367], ["N", 1.0, 0.3333, 0.2367], ["H", 0.3333, 1.0, 0.2586], ["H", 0.1667, 0.1667, 0.2586], ["H", 0.3333, 0.5, 0.2586], ["H", 0.5, 0.8333, 0.2586], ["H", 0.6667, 0.6667, 0.2586], ["H", 0.6667, 0.1667, 0.2586], ["H", 0.8333, 0.5, 0.2586], ["H", 0.0, 0.8333, 0.2586], ["H", 1.0, 0.3333, 0.2586], ["O", 0.151, 0.6287, 0.8522], ["N", 0.3382, 0.6576, 0.9582], ["N", 0.2853, 0.2794, 0.8417], ["N", 0.6007, 0.5205, 0.8434], ["N", 0.9224, 0.365, 0.6896], ["N", 0.6982, 0.4184, 0.7852], ["O", 0.3235, 0.1708, 0.9628], ["Ga", 0.6875, 0.6868, 0.6579], ["Ga", 0.4076, 0.915, 0.7662], ["N", 0.3663, 0.5375, 0.8632], ["Ga", 0.1736, 0.4824, 0.9446], ["O", 0.0332, 0.8636, 0.9079], ["Ga", 0.8173, 0.3135, 0.9425], ["O", 0.0015, 0.9957, 0.8546], ["O", 0.6954, 0.0254, 0.7118], ["N", 0.6682, 0.8487, 0.6459], ["Ga", 0.4695, 0.145, 0.9465], ["O", 0.4203, 0.8066, 0.8633], ["O", 0.5029, 0.1896, 0.817], ["Ti", 0.7598, 0.7111, 0.8391], ["Ga", 0.6729, 0.1956, 0.8756], ["Ga", 0.0995, 0.7286, 0.7559], ["Ga", 0.491, 0.8399, 0.6566], ["Ga", 0.8375, 0.7956, 0.7659], ["O", 0.5138, 0.5334, 0.6439], ["Ti", 0.874, 0.2564, 0.8324], ["O", 0.8191, 0.1601, 0.9595], ["Ti", 0.571, 0.3016, 0.7095], ["O", 0.1409, 0.6949, 0.7918], ["O", 0.283, 0.4583, 0.748], ["O", 0.2986, 0.146, 0.6439], ["O", 0.8128, 0.7497, 0.8034], ["N", 0.982, 0.8012, 0.7435], ["O", 0.1708, 0.8558, 0.6441], ["Ga", 0.3646, 0.719, 0.7143], ["Ti", 0.1649, 0.169, 0.9436], ["Ga", 0.6758, 0.4986, 0.9429], ["Ti", 0.3895, 0.5964, 0.7715], ["Ga", 0.0029, 0.339, 0.6557], ["O", 0.4102, 0.6114, 0.6926], ["O", 0.3589, 0.0675, 0.9149], ["O", 0.1888, 0.4788, 0.9049], ["Ti", 0.3516, 0.9892, 0.6664], ["N", 0.1463, 0.1345, 0.7511], ["N", 0.2552, 0.9692, 0.857], ["Ga", 0.281, 0.301, 0.7347], ["Ga", 0.8243, 0.9999, 0.9437], ["N", 0.9965, 0.023, 0.9583], ["Ga", 0.1327, 0.9798, 0.732], ["N", 0.2592, 0.7792, 0.9081], ["N", 0.4774, 0.9906, 0.9603], ["O", 0.9962, 0.9924, 0.643], ["O", 0.8602, 0.1662, 0.6401], ["Ga", 0.3315, 0.8253, 0.9459], ["Ti", 0.0081, 0.5329, 0.7115], ["Ga", 0.5723, 0.0612, 0.8127], ["O", 0.6847, 0.8111, 0.8537], ["N", 0.3125, 0.5802, 0.8078], ["N", 0.1764, 0.3277, 0.9595], ["O", 0.6979, 0.4726, 0.693], ["Ti", 0.2503, 0.3657, 0.8849], ["N", 0.6532, 0.3237, 0.9566], ["N", 0.7058, 0.1009, 0.8417], ["O", 0.5488, 0.7022, 0.9054], ["Ti", 0.272, 0.6534, 0.8805], ["O", 0.4557, 0.1465, 0.6907], ["Ga", 0.0941, 0.1659, 0.8331], ["N", 0.4745, 0.9921, 0.6407], ["O", 0.8496, 0.6521, 0.9568], ["O", 0.689, 0.272, 0.7313], ["Ti", 0.7959, 0.3526, 0.7648], ["O", 0.9806, 0.4849, 0.639], ["Ga", 0.3428, 0.5124, 0.6595], ["O", 0.602, 0.056, 0.7724], ["Ti", 0.3984, 0.4806, 0.8287], ["Ti", 0.1723, 0.1567, 0.6686], ["Ga", 0.8432, 0.0035, 0.659], ["O", 0.816, 0.9516, 0.7617], ["O", 0.1826, 0.6483, 0.7281], ["O", 0.7018, 0.6428, 0.7438], ["O", 0.9957, 0.4637, 0.9581], ["O", 0.9004, 0.6973, 0.8604], ["O", 0.9888, 0.1709, 0.8046], ["Ga", 0.6551, 0.9467, 0.7477], ["Ti", 0.3699, 0.9557, 0.8888], ["O", 0.3527, 0.6706, 0.6399], ["Ti", 0.8278, 0.492, 0.6601], ["O", 0.4738, 0.3462, 0.7375], ["O", 0.9621, 0.1229, 0.6882], ["O", 0.1555, 0.8018, 0.9615], ["O", 0.6883, 0.3537, 0.641], ["Ga", 0.0657, 0.8763, 0.8684], ["N", 0.4655, 0.7861, 0.7503], ["N", 0.1753, 0.3449, 0.6461], ["O", 0.3955, 0.385, 0.9042], ["O", 0.8129, 0.7883, 0.688], ["O", 0.5085, 0.2066, 0.872], ["O", 0.2718, 0.2799, 0.695], ["O", 0.9706, 0.5878, 0.9076], ["O", 0.009, 0.2428, 0.8593], ["O", 0.8562, 0.3041, 0.7969], ["Ga", 0.8359, 0.6731, 0.7143], ["O", 0.1393, 0.9837, 0.6904], ["O", 0.1229, 0.1819, 0.9044], ["O", 0.5413, 0.5353, 0.9593], ["N", 0.7908, 0.9847, 0.9038], ["O", 0.5677, 0.0169, 0.894], ["O", 0.6701, 0.8397, 0.9611], ["O", 0.6882, 0.5247, 0.903], ["Ga", 0.5156, 0.6817, 0.945], ["Ti", 0.0211, 0.7354, 0.9317], ["Ti", 0.3738, 0.1576, 0.8465], ["Ga", 0.5976, 0.4785, 0.7641], ["Ga", 0.9881, 0.1319, 0.7661], ["Ti", 0.8614, 0.1877, 0.7097], ["O", 0.2611, 0.9174, 0.7491], ["Ga", 0.0039, 0.8121, 0.6652], ["Ti", 0.8324, 0.5104, 0.8816], ["O", 0.7929, 0.3211, 0.9036], ["O", 0.4956, 0.5281, 0.788], ["Ti", 0.6217, 0.8779, 0.8829], ["O", 0.929, 0.5202, 0.7474], ["O", 0.4024, 0.8945, 0.8066], ["N", 0.8385, 0.662, 0.642], ["O", 0.387, 0.8555, 0.6879], ["Ga", 0.9541, 0.0831, 0.8842], ["Ga", 0.6618, 0.39, 0.8247], ["N", 0.9717, 0.6512, 0.6906], ["Ga", 0.5381, 0.5393, 0.8839], ["O", 0.9253, 0.236, 0.7455], ["N", 0.7963, 0.3835, 0.8502], ["Ti", 0.2584, 0.7115, 0.8194]]}, "definitions": "The barrier for holes is the channel's valence edge less the insulator's, and that for electrons is the insulator's conduction edge less the channel's. By our own rule, the glass's valence edge passes over one filled level for every 20 anions, which in oxides usually puts it 0.2 to 0.7 eV under the highest, and with nitrogen can put it further. Its conduction edge passes over up to as many empty levels that are spread over fewer than ten atoms.", "run_times": ["r²SCAN and HSE06 on the channel's crystal (4 atoms): 11 s on 16 vCPUs (Intel Xeon).", "melt, quench and vibrations of the glass with PET-MAD, 6 runs (119 atoms): 2,695 to 4,196 s each on 4 vCPUs (AMD EPYC).", "r²SCAN relaxation of the glass in the DFT code, 6 runs (119 atoms): 353 to 992 s each on 16 vCPUs (Intel Xeon).", "levels of the glass in the DFT code, once with HSE06 and twice with dielectric-dependent PBE0, 6 runs (119 atoms): 657 to 933 s each on 16 vCPUs (Intel Xeon).", "melt and quench of the insulator on the channel with PET-MAD, 10 runs (300 atoms): 1,339 to 2,531 s each on 16 vCPUs (AMD EPYC).", "r²SCAN relaxation of the stack in the DFT code, 10 runs (390 atoms): 458 to 1,403 s each on 16 vCPUs (Intel Xeon)."]}